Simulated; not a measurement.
{"formula": "PbMgSn2Cl8", "space_group": "P2/m", "property": "orbital make-up of the electronic states", "method": {"name": "r²SCAN+rVV10, with Löwdin's projections of the states", "program": "our DFT code", "known_error": "In our tests on 61 crystals, our DFT code and VASP agreed within 0.05 eV on a centre and 1 point on a share nine times in ten, but another choice of orbitals often changes a share by 10 to 60% of itself, and typically moves a centre by 0.1 eV, or by 0.3 for an early metal's d and 0.7 for a metal's p."}, "notes": ["Our DFT code projects the states on free atoms' orbitals, made orthogonal by Löwdin's method, and our own script averages over energy, so counts and shares are approximate.", "A shell's centre is the mean energy of the middle 80% of its filled states, over all its element's atoms, and its marks are the means around their 10% and 90% points. Its count includes its share of the bonds, so a formally empty shell has one too.", "Energies are from the valence-band top, and states are counted down to −17 eV. A shell may have gaps between its marks, so its centre is a mean and needn't be a level. Weight in a distant band can pull a mark far out, and the centre too.", "The shares of the highest filled and the lowest empty state are means over any states that are degenerate with them. Those within 0.3 eV can differ, since a flatter band nearby can outweigh that state.", "The rest of the states lies in shells that aren't named, such as most elements' outer s, or in no orbital, as between the atoms. Most metals' empty p shells aren't projected on, so their neighbours' counts and shares take in part of that weight.", "These states are calculated without spin–orbit coupling, which would split Pb 6p and Sn 5p.", "The remaining notes are on the crystal's structure and ground state.", "Without spin–orbit coupling, the gap in r²SCAN+rVV10 of a halide of Tl or Pb is typically about 10% too narrow.", "With spin–orbit coupling a gap in r²SCAN+rVV10 is usually too narrow, so it needn't be nearer the real one than the gap without."], "structure": {"cell": {"a": 6.255, "b": 8.284, "c": 6.499, "beta": 90.34}, "sites": [["Pb", "1a", 0, 0, 0], ["Mg", "1b", 0, 0.5, 0], ["Sn", "2l", 0.5, 0.2644, 0.5], ["Cl", "2m", 0.2564, 0, 0.6369], ["Cl", "2n", 0.2241, 0.5, 0.6775], ["Cl", "4o", 0.2354, 0.279, 0.1436]], "relaxed_in": "r²SCAN+rVV10", "starting_structure": "a calculated one from the Alexandria database"}, "values": {"filled_shells": {"Pb 6s": {"electrons_per_atom": 2.0, "centre_eV": -6.7, "lower_mark_eV": -8.4, "upper_mark_eV": -1.3}, "Pb 6p": {"electrons_per_atom": 1.2, "centre_eV": null, "lower_mark_eV": null, "upper_mark_eV": -2.5}, "Sn 5s": {"electrons_per_atom": 2.0, "centre_eV": -4.6, "lower_mark_eV": -7.5, "upper_mark_eV": -0.3}, "Sn 5p": {"electrons_per_atom": 1.3, "centre_eV": null, "lower_mark_eV": null, "upper_mark_eV": -2.7}, "Cl 3p": {"electrons_per_atom": 5.5, "centre_eV": -2.73, "lower_mark_eV": -4.5, "upper_mark_eV": -1.3}}, "shares_within_0.3_eV_of_the_valence_band_top_percent": {"Cl 3p": 65, "Sn 5s": 32, "Pb 6s": 1, "Pb 6p": 1, "the rest": 2}, "shares_within_0.3_eV_of_the_conduction_band_bottom_percent": {"Sn 5p": 51, "Pb 6p": 24, "Cl 3p": 9, "the rest": 15}, "shares_of_the_highest_filled_state_percent": {"Cl 3p": 67, "Sn 5s": 32, "the rest": 1}, "shares_of_the_lowest_empty_state_percent": {"Sn 5p": 46, "Pb 6p": 28, "Cl 3p": 9, "the rest": 17}}, "ground_state": {"method": "r²SCAN+rVV10", "program": "our DFT code", "energy_above_hull_meV_per_atom": 77, "magnetic_order": "none"}, "notes_on_the_results": {"notes": ["Part of Pb 6p lies far down, among the s bands, which pull its lower mark down to −15.1 eV, and can pull its centre too, which comes out at −5.29 eV, so neither is given as a value.", "Part of Sn 5p lies far down, among the s bands, which pull its lower mark down to −15.0 eV, and can pull its centre too, which comes out at −5.32 eV, so neither is given as a value."]}, "run_times": {"this_property": ["Our DFT code, r²SCAN+rVV10 single point with density of states (12 atoms, 48 k-points, 567-point k-mesh for the density of states): 43 s on 16 vCPUs (Intel Xeon)."]}}